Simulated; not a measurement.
{"formula": "Rb6HBr3Cl2", "space_group": "C2/m", "property": "spin–orbit splittings at the band edges", "method": {"name": "r²SCAN with spin–orbit coupling", "program": "dft", "known_error": "In our tests on 11 semiconductors with no atom heavier than tellurium, r²SCAN's split-off energies were typically 5% under the measured ones (in Carrier and Wei, arXiv:cond-mat/0403409), while its gaps are usually too narrow, and its spin splittings have had only one test against measurement (Sakano et al., arXiv:1205.3005)."}, "notes": ["The bands, and so the gap, were made self-consistent with spin–orbit coupling, with no atom moved.", "The crystal has an inversion, which with time reversal keeps every level twofold, so no band's spins are split.", "Coordinates of k are in the reciprocal axes of the conventional cell.", "The remaining notes are on the crystal's structure and ground state.", "The gap in r²SCAN+rVV10 is typically 20 to 30% too narrow, by our tests."], "structure": {"cell": {"a": 8.111, "b": 14.037, "c": 8.123, "beta": 109.48}, "sites": [["Rb", "4i", 0.2439, 0, 0.7667], ["Rb", "8j", 0.2374, 0.1608, 0.2304], ["H", "2a", 0, 0, 0], ["Br", "2d", 0, 0.5, 0.5], ["Br", "4h", 0, 0.1709, 0.5], ["Cl", "4g", 0, 0.3341, 0]], "relaxed_in": "r²SCAN+rVV10", "starting_structure": "a calculated one from the Alexandria database"}, "values": {"r²SCAN_gap_without_the_coupling_eV": 4.05, "r²SCAN_gap_with_the_coupling_eV": 4.05, "valence_top_at": "zone-boundary point k = (0, 0, 0.5)", "conduction_bottom_at": "Γ", "valence_spin_splitting_meV": 0, "valence_spin_splitting_coefficient_α_eV_Å": 0, "conduction_spin_splitting_meV": 0, "conduction_spin_splitting_coefficient_α_eV_Å": 0}, "ground_state": {"method": "r²SCAN+rVV10", "program": "dft", "energy_above_hull_meV_per_atom": 15, "magnetic_order": "none"}, "notes_on_the_results": {"notes": ["Without the coupling, neither edge is a threefold level that lies clear of the other bands, so no split-off energy is given."]}, "run_times": {"this_property": ["r²SCAN single point, 2 runs (12 atoms): 10 s (3×3×3 k-mesh) and 29 s (100 k-points) on 4 vCPUs (Intel Xeon).", "r²SCAN single point with band energies, 2 runs (12 atoms, 3×3×3 k-mesh): 10 s (bands at 44 k-points) and 21 s (bands at 75 k-points) on 16 vCPUs (Intel Xeon).", "r²SCAN+SOC single point with band energies (12 atoms, 3×3×3 k-mesh, with a search for the band edges over many further k-points): 13 s on 16 vCPUs (Intel Xeon).", "Together these used 14 vCPU-minutes."]}}